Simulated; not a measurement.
{"formula": "Sr2CuPdO4", "space_group": "P4/mmm", "property": "magnetic ground state among collinear orders", "method": {"name": "r²SCAN+U (U = 3 eV on Cu)", "program": "dft", "known_error": "It can choose the wrong order, or give one to a crystal that really has none, and on three antiferromagnets of divalent Cu in our tests, r²SCAN with a U made the strongest coupling 1.3 to 1.9 times the measured one. Its competing phases and elements may have used any of our builds. Put on one zero, their energies agreed within 0.13 meV per atom in nine of ten, but about one magnetic run in fifty ended in another state."}, "notes": ["The moments are spins alone, and a site's is that within a sphere whose radius is about 0.4 of its atom's shortest bond.", "In our tests on ten oxides and oxychlorides of divalent Cu, the gap in r²SCAN with a U missed measured ones by 0.4 eV on average, and was from 1.0 too narrow to 0.4 too wide.", "Where Cu is beyond divalent, the gap and the moments can be false: r²SCAN with a U gave both to LaCuO₃, whose films are paramagnetic metals (Wang et al., arXiv:2504.07369, 2025)."], "caution": "Some of these results are doubtful; see the notes after them.", "structure": {"cell": {"a": 5.628, "c": 3.442}, "sites": [["Sr", "2e", 0, 0.5, 0.5], ["Cu", "1a", 0, 0, 0], ["Pd", "1c", 0.5, 0.5, 0], ["O", "4j", 0.2431, 0.2431, 0]], "relaxed_in": "r²SCAN+U (U = 3 eV on Cu)", "starting_structure": "a calculated one, made by putting other elements into a structure from the Materials Project or the Crystallography Open Database and relaxing it with the learned potential PET-OMat"}, "values": {"magnetic_order": "antiferromagnetic", "kind_of_order_is_decided_in_this_method": true, "net_moment_μB_per_formula_unit": 0.0, "site_moments_μB": {"Cu": [0.59, -0.59]}, "list_of_orders": [{"order": "the ground state's order (spins opposed in none of the Cu–Cu pairs at 3.44 Å and half at 5.63 Å)", "energy_meV_per_magnetic_atom": -30}, {"order": "spins opposed in none of the Cu–Cu pairs at 3.44 Å and all at 5.63 Å", "energy_meV_per_magnetic_atom": -11.0}, {"order": "spins opposed in all of the Cu–Cu pairs at 3.44 Å and all at 5.63 Å", "energy_meV_per_magnetic_atom": -7.1}, {"order": "spins opposed in all of the Cu–Cu pairs at 3.44 Å and none at 5.63 Å", "energy_meV_per_magnetic_atom": -6.7}, {"order": "parallel spins", "energy_meV_per_magnetic_atom": 0}]}, "ground_state": {"method": "r²SCAN+U", "program": "dft", "energy_above_hull_meV_per_atom": 39}, "notes_on_the_results": {"notes": ["By their coarse meshes of k-points, the list's energies can be several meV off.", "Spins are parallel out to 3.44 Å, and opposed in half of the Cu–Cu pairs at 5.63 Å and in half at 6.60 Å. The spins form alternating (100) layers, 5.6 Å apart.", "This is the lowest state found from 11 collinear starts. The list's distances and energies, per Cu, are from rougher runs with fewer k-points, on the structure relaxed from parallel spins. With the two compared states relaxed and with the full k-points, this state lies 32 meV per Cu below parallel spins. The list leaves out further states, from −4.9 up.", "The electrons with a U may settle in several states, and this is the lowest that a search found in this cell."]}}